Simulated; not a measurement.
{"formula": "ScNbPd2Sn2", "space_group": "Pmn2_1", "property": "Mössbauer parameters", "of": {"nucleus": "119Sn"}, "method": {"name": "r²SCAN", "program": "dft", "known_error": "In our tests its isomer shifts missed 27 measured ones by 0.12 mm/s on average, and its splittings were typically a quarter off, and too large for tin(II)."}, "notes": ["The parameters are for atoms at rest. Velocities are for the γ ray of 23.87 keV. The splitting has the sign of eQVzz, for the excited level's tabulated quadrupole moment Q of −132 mb (Stone, IAEA, INDC(NDS)-0833, 2021). A site's number counts its element's sites in the structure's order.", "The isomer shift is against CaSnO₃ or SnO₂, from the density at the nucleus by a straight line that is fitted to the measured shifts of 27 sites. How well it ranks similar crystals hasn't been tested.", "Spin–orbit coupling is left out, which can move the gradients at and beside Sn. In our tests it moved some heavy elements' by next to nothing, and Bi's in Bi₂Se₃ by over half.", "The remaining notes are on the crystal's structure and ground state.", "In an intermetallic compound, boride, carbide or silicide of a transition metal, the gap in r²SCAN can be too wide as well as too narrow."], "caution": "The crystal's structure or ground state is in some doubt; see the notes after the results.", "structure": {"cell": {"a": 4.429, "b": 8.897, "c": 6.283}, "sites": [["Sc", "2a", 0, 0.1219, 0], ["Nb", "2a", 0, 0.6265, 0.0069], ["Pd", "2a", 0, 0.3834, 0.2615], ["Pd", "2a", 0, 0.8659, 0.2456], ["Sn", "2a", 0, 0.1254, 0.4949], ["Sn", "2a", 0, 0.6259, 0.5109]], "relaxed_in": "r²SCAN", "starting_structure": "a calculated one from the Open Quantum Materials Database"}, "values": {"sites": {"Sn1": {"isomer_shift_mm_per_s": 1.59, "quadrupole_splitting_mm_per_s": -0.3, "Vzz_1e21_V_per_m2": 3.28, "asymmetry": 0.8, "Vzz_axis": "at 66° to its shortest bond (to Pd)"}, "Sn2": {"isomer_shift_mm_per_s": 1.56, "quadrupole_splitting_mm_per_s": 0.28, "Vzz_1e21_V_per_m2": -3.2, "asymmetry": 0.64, "Vzz_axis": "towards a neighbouring Pd"}}, "mean_isomer_shift_mm_per_s": 1.57}, "ground_state": {"method": "r²SCAN", "program": "dft", "energy_above_hull_meV_per_atom": 12, "magnetic_order": "none"}, "notes_on_the_results": {"notes": ["By Löwdin's projections, Sn1's valence shell holds 1.39 s and 3.19 p electrons, of which the p orbital along the axis of Vzz holds 1.04 electrons, and the two across it 1.08 each on average; Sn2's valence shell holds 1.37 s and 3.11 p electrons, of which the p orbital along the axis of Vzz holds 1.06 electrons, and the two across it 1.02 each on average. These counts move charge from anions to cations, so they compare only between sites with like neighbours, and to about 0.03 electron. In our tests an imbalance of under 0.2 electron followed the gradient poorly. In a few test crystals an s electron was worth about +3.6 mm/s of shift, and a p electron −0.4.", "The remaining notes are on the crystal's structure and ground state.", "The crystal lies 12 meV per atom above another structure of this formula, one from our own calculations in space group I-42d."]}, "run_times": {"this_property": ["r²SCAN single point with electric field gradients (12 atoms, 144 k-points): 35 s on 4 vCPUs (AMD EPYC).", "r²SCAN single point (12 atoms, 144 k-points): 47 s on 4 vCPUs (AMD EPYC).", "Together these used 5.5 vCPU-minutes."]}}